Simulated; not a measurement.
{"formula": "Ba2Ir2As2N", "space_group": "P-1", "property": "relaxed structure and formation energy", "method": {"name": "r²SCAN", "program": "dft", "known_error": "On compounds other than oxides and halides in our tests, it missed measured formation enthalpies by 0.06 eV per atom and volumes by 1.6% on average. Its competing phases and elements may have used any of our builds. Put on one zero, their energies agreed within 0.13 meV per atom in nine of ten, but about one magnetic run in fifty ended in another state."}, "notes": ["A learned potential took the relaxation's first steps, and DFT finished it. No distortion of lower symmetry was looked for, except any that an order of spins or orbitals brings, so the crystal may be unstable against one.", "The values with spin–orbit coupling rest on a further run, with no atom moved. All the others leave it out.", "The hull is built from a list of measured and predicted phases of these elements, in the same method. Most of those were relaxed by a learned potential and then loosely by DFT, which in a few left the potential's cell as it was.", "In our tests the cohesive energies of 22 transition metals missed by 0.4 eV per atom on average, and a compound carries its elements' errors in proportion.", "The states at the Fermi level are averaged over about 0.1 eV.", "The formation energy is relative to bcc Ba, fcc Ir, black As (not its usual form) and N₂ molecules.", "Our list of phases has no other structure of this formula, so none was compared."], "structure": {"cell": {"a": 4.2, "b": 6.381, "c": 6.664, "alpha": 101.56, "beta": 107.45, "gamma": 104.16}, "sites": [["Ba", "2i", 0.2598, 0.8079, 0.677], ["Ir", "2i", 0.0463, 0.2744, 0.9327], ["As", "2i", 0.4756, 0.6236, 0.2287], ["N", "1a", 0, 0, 0]], "relaxed_in": "r²SCAN", "before_relaxation": {"source": "a calculated one from the Alexandria database", "space_group": "P-1", "cell": {"a": 4.247, "b": 6.434, "c": 6.698, "alpha": 101.59, "beta": 107.52, "gamma": 103.97}, "sites": [["Ba", "2i", 0.2645, 0.8102, 0.6771], ["Ir", "2i", 0.0441, 0.2752, 0.9324], ["As", "2i", 0.479, 0.6221, 0.2286], ["N", "1a", 0, 0, 0]]}}, "values": {"formation_energy_eV_per_atom": -0.739, "energy_above_hull_meV_per_atom": 74, "cohesive_energy_eV_per_atom": 4.86, "band_gap_eV": 0.0, "states_at_fermi_level_per_eV_per_atom": 0.43, "unenhanced_sommerfeld_coefficient_mJ_per_K2_per_mol_of_atoms": 1.01, "density_g_per_cm3": 8.66, "volume_Å3_per_atom": 22.54, "magnetic_order": "none", "formation_energy_with_spin_orbit_eV_per_atom": -0.737, "band_gap_with_spin_orbit_eV": 0.0, "states_at_fermi_level_with_spin_orbit_per_eV_per_atom": 0.39, "dimensions_of_bonding": 3, "is_polar": false, "nearest_neighbours_Å": {"Ir–N": 1.87, "Ir–As": 2.44, "Ba–N": 2.89}, "neighbours": {"Ba": "2 N at 2.89 and 2.98 Å (91° apart), 1 Ir at 3.30 Å and 4 As at 3.31 to 3.46 Å [2 more As at 3.90 to 4.00 Å]", "Ir": "1 N at 1.87 Å, 3 As (1 at 2.44, 1 at 2.50 and 1 at 2.56 Å) and 1 Ir at 3.00 Å [IrNAs₃, with angles of 79 to 120°]", "As": "3 Ir (1 at 2.44, 1 at 2.50 and 1 at 2.56 Å) and 4 Ba at 3.31 to 3.46 Å", "N": "2 Ir at 1.87 Å (180° apart) and 4 Ba (2 at 2.89 and 2 at 2.98 Å)"}, "shortest_distances_of_other_pairs_Å": {"Ba–Ba": 3.84}, "lowest_mixture_of_other_formulas": [{"formula": "BaIr2As2", "space_group": "I4/mmm", "share_of_atoms": 0.571, "formation_energy_eV_per_atom": -0.754, "structure_is_by_analogy": true}, {"formula": "BaIrN", "space_group": "P4/mmm", "share_of_atoms": 0.171, "formation_energy_eV_per_atom": -0.702, "structure_is_from": "our own calculations"}, {"formula": "Ba5As4", "space_group": "Cmce", "share_of_atoms": 0.129, "formation_energy_eV_per_atom": -1.357, "structure_is_by_analogy": true}, {"formula": "BaN2", "space_group": "C2/c", "share_of_atoms": 0.129, "formation_energy_eV_per_atom": -0.68, "structure_is_from": "the Materials Project"}], "energy_above_that_mixture_meV_per_atom": 74}, "notes_on_the_results": {"notes": ["Through its 4 As and 2 N, Ba shares edges with 7 Ba and 4 Ir, and corners with 4 Ba (Ba–N/As–Ba 144 to 180°) and 8 Ir. Through its 3 As and 1 N, Ir shares edges with 4 Ba and 2 Ir, and corners with 8 Ba and 3 Ir (Ir–N/As–Ir 114 to 180°).", "No lower state came from starting with parallel or opposed spins."]}, "run_times": {"relaxation_and_ground_state": ["The learned potential PET-MAD, first guess at the structure, which DFT may not use (7 atoms): 10 s on 4 vCPUs (AMD EPYC).", "r²SCAN single point, 5 runs (7 atoms): from 16 s (60 k-points, spin-polarised) to 17 s (240 k-points, light settings) on 4 vCPUs (AMD EPYC), summing to 83 s.", "r²SCAN single point, 8 runs: from 11 s (7 atoms, 252 k-points, spin-polarised, light settings) to 18 s (14 atoms, 144 k-points, spin-polarised, light settings) on 16 vCPUs (AMD EPYC), summing to 2.0 min.", "r²SCAN relaxation (7 atoms, 270 k-points, 7 steps): 17 s on 16 vCPUs (AMD EPYC).", "r²SCAN single point with band energies (7 atoms, 336 k-points, bands at 754 k-points): 15 s on 16 vCPUs (AMD EPYC).", "r²SCAN single point with density of states (7 atoms, 120 k-points, 960-point k-mesh for the density of states): 9 s on 16 vCPUs (AMD EPYC).", "r²SCAN+SOC single point with density of states (7 atoms, 120 k-points, 960-point k-mesh for the density of states): 48 s on 16 vCPUs (AMD EPYC).", "Together these used 62 vCPU-minutes."]}}